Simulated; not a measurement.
{"formula": "Ca2Zn4Ga3Si", "space_group": "P-4m2", "property": "Bader charges", "method": {"name": "r²SCAN, with Bader's analysis of the density", "program": "our DFT code", "known_error": "In our tests on over 100 crystals, our DFT code's and VASP's mean charges of an element differed by 0.01 e in the median, and by about 0.3 e at most, in perchlorates, where our DFT code's match a calculation with all the electrons."}, "notes": ["Sites are numbered by element in the order of the structure's list, and are given only where an element's atoms differ by 0.05 e or more.", "A Bader charge is not an oxidation state: in a salt it's usually smaller, and in an alloy it also counts how the atoms share the space.", "Our own script averages the atoms' charges, and gives any maximum of the density on a bond between two like atoms of a non-metal or metalloid to those atoms.", "Electrons between the atoms, as in an electride, count as an atom's unless the density has a maximum there."], "structure": {"cell": {"a": 4.126, "c": 10.883}, "sites": [["Ca", "2g", 0, 0.5, 0.25], ["Zn", "1a", 0, 0, 0], ["Zn", "1b", 0.5, 0.5, 0], ["Zn", "2g", 0, 0.5, 0.6373], ["Ga", "1c", 0.5, 0.5, 0.5], ["Ga", "2g", 0, 0.5, 0.8626], ["Si", "1d", 0, 0, 0.5]], "relaxed_in": "r²SCAN", "starting_structure": "a calculated one from the Alexandria database"}, "values": {"mean_charges_e": {"Ca": 1.39, "Zn": -0.23, "Ga": -0.44, "Si": -0.53}, "charges_of_unlike_sites_e": {"Zn1": -0.14, "Zn2": -0.14, "Zn3": -0.33, "Ga1": -0.15, "Ga2": -0.58}, "mean_basin_volumes_Å3": {"Ca": 14.2, "Zn": 18.0, "Ga": 21.0, "Si": 21.8}}, "ground_state": {"method": "r²SCAN", "program": "our DFT code", "energy_above_hull_meV_per_atom": 47, "magnetic_order": "none"}, "run_times": {"this_property": ["Our DFT code, r²SCAN single point with Bader charges (10 atoms, 486 k-points): 35 s on 4 vCPUs (AMD EPYC)."]}}